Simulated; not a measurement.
{"formula": "Sc5Pt2Ga5", "space_group": "C2/m", "property": "plasma frequency and Fermi velocity", "method": {"name": "r²SCAN", "program": "The DFT code and BoltzTraP2 26.3.1", "known_error": "In our tests on 28 metals, its plasma frequencies missed the measured ones by 13% in the median and were mostly too high, most of all in the magnets Fe and FeSn, at 1.7 and 2.6 times the measured."}, "notes": ["BoltzTraP2 interpolated the bands from 1876 irreducible k-points. The sums over the Fermi surface are at 300 K, without spin–orbit coupling. The plasma frequency is Drude's, unscreened. All electrons are taken to have one mean free path λ, which isn't calculated. Correlations that make electrons heavier are left out."], "structure": {"cell": {"a": 14.435, "b": 4.289, "c": 9.037, "beta": 127.87}, "sites": [["Sc", "2a", 0, 0, 0], ["Sc", "4i", 0.1328, 0, 0.8377], ["Sc", "4i", 0.1596, 0, 0.4908], ["Pt", "4i", 0.3413, 0, 0.9066], ["Ga", "2d", 0, 0.5, 0.5], ["Ga", "4i", 0.2615, 0, 0.2669], ["Ga", "4i", 0.4639, 0, 0.7573]], "relaxed_in": "r²SCAN", "starting_structure": "a calculated one from the Alexandria database"}, "values": {"plasma_frequency_eV": 2.56, "rms_fermi_velocity_1e5_m_per_s": 3.13, "resistivity_times_mean_free_path_1e-16_ohm_m2": 25.3, "lowest_plasma_frequency_eV": 2.21, "highest_plasma_frequency_eV": 3.07, "resistivity_times_mean_free_path_along_best_axis_1e-16_ohm_m2": 18.0, "resistivity_times_mean_free_path_along_worst_axis_1e-16_ohm_m2": 33.3}, "ground_state": {"method": "r²SCAN", "program": "dft", "energy_above_hull_meV_per_atom": 60, "magnetic_order": "none"}, "notes_on_the_results": {"notes": ["The plasma frequency is 3.07 eV along b, 2.33 at 3° from the normal to the ab plane and 2.21 at 3° from a, with a root mean square of 2.56. On their own k-mesh, these sums have 0.47 states per eV and atom at the Fermi level.", "The resistivity times λ is 18.0 × 10⁻¹⁶ Ω m² along b, 30.2 at 5° from the normal to the ab plane and 33.3 at 5° from a, with a harmonic mean of 25.3."]}, "run_times": {"this_property": ["r²SCAN single point with band energies, 8 runs (12 atoms, 225 k-points): from 16 s (bands at 104 k-points) to 38 s (bands at 938 k-points) on 16 vCPUs (AMD EPYC), summing to 3.5 min.", "BoltzTraP2, band interpolation and Boltzmann transport, 4 runs (12 atoms): from 2 s (6 bands, 104 irreducible k-points) to 17 s (7 bands, 1,876 irreducible k-points) on 4 vCPUs (AMD EPYC), summing to 26 s.", "Together these used 58 vCPU-minutes."]}}